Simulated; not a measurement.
{"formula": "ZnMnWO6", "space_group": "P4_2nm", "property": "infrared spectrum", "method": {"name": "r²SCAN+U (U = 1.7 eV on Mn and 3 eV on W), from the harmonic vibrations at Γ and the Born charges, with those charges from Berry phases, and with the electronic permittivity in HSE06", "program": "dft", "known_error": "In our tests of r²SCAN on 200 measured infrared and Raman lines of 41 crystals, half of the frequencies were within 1.6% and nine in ten within 7%, soft ones worst, but no intensity was compared with a measurement; none of those tests was on a magnet."}, "notes": ["In our tests HSE06's electronic permittivity was 5% below the measured one in MnO, and 7 to 25% below PBEsol+U's in four oxides.", "By symmetry, the optical modes are 3B1 + 9B2, seen in Raman spectra alone; 8A1 + 14E, seen in both Raman and infrared spectra; and 3A2, seen in neither.", "Only a few kinds of bond are examined in naming a mode's motion, so it may also stretch others.", "The lines are at their harmonic, transverse frequencies. Stability away from Γ wasn't calculated. Intensities are areas, averaged over directions and for a mole of the formula as it's written. A relative one has the largest as 100, and is null where symmetry forbids the line. Brackets give the direction of the field that is absorbed. Only the main shares of the kinetic energy are given.", "The values leave out spin–orbit coupling.", "The remaining notes are on the crystal's structure and ground state.", "In our tests on oxides, the gap in r²SCAN with a U missed measured ones by 0.5 eV on average, and was about as often too wide as too narrow.", "r²SCAN+U can choose the wrong magnetic order, or give one to a crystal that really has none."], "structure": {"cell": {"a": 4.592, "c": 8.86}, "sites": [["Zn", "2a", 0, 0, 0], ["Mn", "2a", 0, 0, 0.3295], ["W", "2a", 0, 0, 0.6675], ["O", "4c", 0.1846, 0.1846, 0.4955], ["O", "4c", 0.2036, 0.2036, 0.1749], ["O", "4c", 0.2096, 0.2096, 0.8156]], "relaxed_in": "r²SCAN+U (U = 1.7 eV on Mn and 3 eV on W)", "starting_structure": "a calculated one from the Alexandria database"}, "values": {"infrared_active_lines": 22, "strongest_line_cm-1": 564, "its_intensity_km_per_mol": 4537, "total_intensity_km_per_mol": 14738, "highest_polar_longitudinal_frequency_cm-1": 870, "lines": [{"frequency_cm-1": 68, "symmetry": "E (⊥ c)", "relative_intensity": 0, "raman_active": true, "kinetic_energy": "W 64%, Zn 23%"}, {"frequency_cm-1": 129, "symmetry": "B1", "relative_intensity": null, "raman_active": true, "kinetic_energy": "O 100%"}, {"frequency_cm-1": 135, "symmetry": "E (⊥ c)", "relative_intensity": 0, "raman_active": true, "kinetic_energy": "Zn 65%, Mn 17%"}, {"frequency_cm-1": 149, "symmetry": "B2", "relative_intensity": null, "raman_active": true, "kinetic_energy": "W 49%, Zn 38%"}, {"frequency_cm-1": 171, "symmetry": "E (⊥ c)", "relative_intensity": 5, "raman_active": true, "kinetic_energy": "Zn 80%"}, {"frequency_cm-1": 193, "symmetry": "A2", "relative_intensity": null, "raman_active": false, "kinetic_energy": "O 100%"}, {"frequency_cm-1": 217, "symmetry": "B2", "relative_intensity": null, "raman_active": true, "kinetic_energy": "Zn 45%, W 40%"}, {"frequency_cm-1": 235, "symmetry": "A1 (∥ c)", "relative_intensity": 2, "raman_active": true, "kinetic_energy": "Zn 81%, W 16%"}, {"frequency_cm-1": 242, "symmetry": "E (⊥ c)", "relative_intensity": 0, "raman_active": true, "kinetic_energy": "O 65%, W 18%"}, {"frequency_cm-1": 259, "symmetry": "E (⊥ c)", "relative_intensity": 46, "raman_active": true, "kinetic_energy": "O 65%, W 32%"}, {"frequency_cm-1": 268, "symmetry": "A2", "relative_intensity": null, "raman_active": false, "kinetic_energy": "O 100%"}, {"frequency_cm-1": 287, "symmetry": "E (⊥ c)", "relative_intensity": 8, "raman_active": true, "kinetic_energy": "O 49%, Mn 34%"}, {"frequency_cm-1": 306, "symmetry": "A1 (∥ c)", "relative_intensity": 29, "raman_active": true, "kinetic_energy": "O 42%, W 37%, Mn 20%"}, {"frequency_cm-1": 321, "symmetry": "B2", "relative_intensity": null, "raman_active": true, "kinetic_energy": "Mn 61%, O 26%"}, {"frequency_cm-1": 327, "symmetry": "E (⊥ c)", "relative_intensity": 0, "raman_active": true, "kinetic_energy": "O 74%, Mn 21%"}, {"frequency_cm-1": 332, "symmetry": "B1", "relative_intensity": null, "raman_active": true, "kinetic_energy": "O 100%"}, {"frequency_cm-1": 335, "symmetry": "E (⊥ c)", "relative_intensity": 32, "raman_active": true, "kinetic_energy": "O 66%, Mn 32%"}, {"frequency_cm-1": 413, "symmetry": "E (⊥ c)", "relative_intensity": 12, "raman_active": true, "kinetic_energy": "O 64%, Mn 33%"}, {"frequency_cm-1": 418, "symmetry": "A1 (∥ c)", "relative_intensity": 51, "raman_active": true, "kinetic_energy": "Mn 58%, O 41%", "motion": "stretches Mn–O"}, {"frequency_cm-1": 437, "symmetry": "B2", "relative_intensity": null, "raman_active": true, "kinetic_energy": "O 97%"}, {"frequency_cm-1": 440, "symmetry": "B1", "relative_intensity": null, "raman_active": true, "kinetic_energy": "O 100%"}, {"frequency_cm-1": 455, "symmetry": "A2", "relative_intensity": null, "raman_active": false, "kinetic_energy": "O 100%"}, {"frequency_cm-1": 466, "symmetry": "E (⊥ c)", "relative_intensity": 0, "raman_active": true, "kinetic_energy": "O 95%", "motion": "stretches Mn–O"}, {"frequency_cm-1": 479, "symmetry": "A1 (∥ c)", "relative_intensity": 6, "raman_active": true, "kinetic_energy": "O 93%"}, {"frequency_cm-1": 487, "symmetry": "E (⊥ c)", "relative_intensity": 3, "raman_active": true, "kinetic_energy": "O 97%"}, {"frequency_cm-1": 529, "symmetry": "B2", "relative_intensity": null, "raman_active": true, "kinetic_energy": "O 86%"}, {"frequency_cm-1": 548, "symmetry": "E (⊥ c)", "relative_intensity": 0, "raman_active": true, "kinetic_energy": "O 88%", "motion": "stretches Mn–O and W–O"}, {"frequency_cm-1": 556, "symmetry": "A1 (∥ c)", "relative_intensity": 10, "raman_active": true, "kinetic_energy": "O 99%"}, {"frequency_cm-1": 564, "symmetry": "E (⊥ c)", "relative_intensity": 100, "raman_active": true, "kinetic_energy": "O 91%", "motion": "stretches W–O and Mn–O"}, {"frequency_cm-1": 619, "symmetry": "E (⊥ c)", "relative_intensity": 13, "raman_active": true, "kinetic_energy": "O 99%", "motion": "stretches W–O"}, {"frequency_cm-1": 633, "symmetry": "B2", "relative_intensity": null, "raman_active": true, "kinetic_energy": "O 95%", "motion": "stretches Mn–O and W–O"}, {"frequency_cm-1": 656, "symmetry": "A1 (∥ c)", "relative_intensity": 0, "raman_active": true, "kinetic_energy": "O 100%", "motion": "stretches W–O and Mn–O"}, {"frequency_cm-1": 669, "symmetry": "B2", "relative_intensity": null, "raman_active": true, "kinetic_energy": "O 87%", "motion": "stretches Mn–O"}, {"frequency_cm-1": 675, "symmetry": "A1 (∥ c)", "relative_intensity": 4, "raman_active": true, "kinetic_energy": "O 98%"}, {"frequency_cm-1": 730, "symmetry": "B2", "relative_intensity": null, "raman_active": true, "kinetic_energy": "O 92%", "motion": "stretches W–O"}, {"frequency_cm-1": 857, "symmetry": "A1 (∥ c)", "relative_intensity": 2, "raman_active": true, "kinetic_energy": "O 100%", "motion": "stretches W–O"}, {"frequency_cm-1": 874, "symmetry": "B2", "relative_intensity": null, "raman_active": true, "kinetic_energy": "O 98%", "motion": "stretches W–O and Mn–O"}]}, "ground_state": {"method": "r²SCAN+U", "program": "dft", "energy_above_hull_meV_per_atom": 59, "magnetic_order": "antiferromagnetic"}, "notes_on_the_results": {"notes": ["The Born charges, as means over directions and each element's atoms, are 2.68 for Zn, 5.22 for Mn, 8.57 for W and −2.75 for O. A line's dipole needn't follow from the mean Born charges, since their principal values run from 4.04 to 6.13 for Mn and from −5.74 to −1.11 for O."]}, "run_times": {"this_property": ["r²SCAN+U finite-difference Γ-point phonons with their ground state (36 atoms, 36 k-points, spin-polarised): 14 min on 16 vCPUs (Intel Xeon).", "r²SCAN+U single point with Berry-phase polarisation, 22 runs (36 atoms, 5×5×5 k-mesh, spin-polarised): 28 s to 6.1 min each on 16 vCPUs (Intel Xeon), summing to 48 min.", "HSE06 single point (36 atoms, 16 k-points, spin-polarised): 98 s on 16 vCPUs (Intel Xeon).", "HSE06 DFPT permittivity and Born charges with their ground state (36 atoms, 16 k-points, further k-points of its own for the field's response, spin-polarised): 6.7 min on 32 vCPUs (Intel Xeon).", "Together these used 20 vCPU-hours."]}}